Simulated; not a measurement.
{"formula": "Sr2AgPuO6", "space_group": "C2/m", "property": "relaxed structure and formation energy", "method": {"name": "r²SCAN", "program": "dft", "known_error": "On compounds of Pa to Cm in our tests, with or without rVV10, it missed over 50 measured formation enthalpies by 0.07 to 0.08 eV per atom and 147 volumes by 2.2% on average."}, "notes": ["A learned potential took the relaxation's first steps, and DFT finished it. No distortion of lower symmetry was looked for, except any that an order of spins or orbitals brings, so the crystal may be unstable against one.", "The values with spin–orbit coupling rest on a further run, with no atom moved and the spins started along c. All the others leave it out. With Pa to Cm we haven't tested the coupling's effect on the formation energy against measurement, and it can differ much between functionals and between programs.", "The hull is built from a list of measured and predicted phases of these elements, in the same method. Most of those were relaxed by a learned potential and then loosely by DFT, which in a few left the potential's cell as it was.", "In our tests the cohesive energies of 22 transition metals missed by 0.4 eV per atom on average, and a compound carries its elements' errors in proportion.", "In our tests the cohesive energies of Th to Cm missed by up to 1 eV per atom.", "The density takes Pu's mass number as 244.", "A label such as O1 counts that element's sites, in the structure's order.", "Our list of phases has no other structure of this formula, so none was compared.", "A partly filled 5f shell has several states in r²SCAN, and a calculation can end in one that is up to 0.1 eV per atom above the lowest, with another gap and another ranking of the magnetic orders.", "The moments on plutonium are the spins alone, without the orbital moment, which opposes the spin and is usually as large or larger. The real moments on plutonium, and their order, may be quite different, or they may vanish.", "Plutonium has no stable isotope, so this crystal is radioactive.", "Its gap is called direct or indirect in the zone of the magnetic cell, which is twice as large as the crystal's primitive cell and folds its bands. r²SCAN puts the filled 5f levels of plutonium too high and the empty ones too low, so the real gap may be much wider than r²SCAN's, as it was by 1.5 to 2 eV in our tests of three dioxides.", "With spin–orbit coupling a gap in r²SCAN is usually too narrow, so it needn't be nearer the real one than the gap without.", "r²SCAN can choose the wrong magnetic order, or give one to a crystal that really has none."], "structure": {"cell": {"a": 10.368, "b": 5.836, "c": 6.003, "beta": 124.11}, "sites": [["Ag", "2a", 0, 0, 0], ["Sr", "4i", 0.2504, 0, 0.731], ["Pu", "2d", 0, 0.5, 0.5], ["O", "4i", 0.2831, 0, 0.1731], ["O", "8j", 0.0643, 0.2609, 0.338]], "relaxed_in": "r²SCAN", "before_relaxation": {"source": "a calculated one from the Alexandria database", "space_group": "C2/m", "cell": {"a": 10.581, "b": 5.905, "c": 6.014, "beta": 123.31}, "sites": [["Ag", "2a", 0, 0, 0], ["Sr", "4i", 0.2497, 0, 0.7251], ["Pu", "2d", 0, 0.5, 0.5], ["O", "4i", 0.2907, 0, 0.1735], ["O", "8j", 0.068, 0.2615, 0.3416]]}}, "values": {"formation_energy_eV_per_atom": -2.476, "energy_above_hull_meV_per_atom": 26, "cohesive_energy_eV_per_atom": 5.15, "band_gap_eV": 1.06, "gap_is_direct": false, "least_direct_gap_eV": 1.13, "density_g_per_cm3": 6.88, "volume_Å3_per_atom": 15.04, "magnetic_order": "antiferromagnetic", "kind_of_order_is_decided_in_this_method": true, "net_moment_μB_per_formula_unit": 0.0, "formation_energy_with_spin_orbit_eV_per_atom": -2.539, "band_gap_with_spin_orbit_eV": 0.77, "dimensions_of_bonding": 3, "is_polar": false, "nearest_neighbours_Å": {"Pu–O": 1.99, "Ag–O": 2.32, "Sr–O": 2.48}, "neighbours": {"Ag": "6 O (4 at 2.32 and 2 at 2.51 Å) [AgO₆ octahedron, angles 82 to 98°]", "Sr": "7 O (5 at 2.48 to 2.59 and 2 at 3.03 Å) [2 more O at 3.41 Å]", "Pu": "6 O (2 at 1.99 and 4 at 2.02 Å) [PuO₆ octahedron]", "O1": "1 Pu at 1.99 Å, 3 Sr (1 at 2.48 and 2 at 3.03 Å) and 1 Ag at 2.51 Å", "O2": "1 Pu at 2.02 Å, 1 Ag at 2.32 Å and 2 Sr at 2.55 and 2.59 Å"}, "shortest_distances_of_other_pairs_Å": {"Sr–Pu": 3.56, "Ag–Sr": 3.62}, "lowest_mixture_of_other_formulas": [{"formula": "Sr2PuO5", "space_group": "P2_1/c", "share_of_atoms": 0.533, "formation_energy_eV_per_atom": -3.071, "structure_is_by_analogy": true}, {"formula": "SrAg3O4", "space_group": "Pm-3n", "share_of_atoms": 0.267, "formation_energy_eV_per_atom": -0.976, "structure_is_from": "OQMD"}, {"formula": "SrPuO4", "space_group": "Pbcm", "share_of_atoms": 0.2, "formation_energy_eV_per_atom": -3.02, "structure_is_by_analogy": true}], "energy_above_that_mixture_meV_per_atom": 26}, "notes_on_the_results": {"notes": ["Through its 6 O, Ag shares edges with 6 Sr, and corners with 2 Sr and 6 Pu. Through its 7 O, Sr shares edges with 3 Ag, 4 Sr and 3 Pu, and corners with 1 Ag, 2 Sr and 1 Pu. Through its 6 O, Pu shares edges with 6 Sr, and corners with 6 Ag and 2 Sr.", "The formation energy is relative to fcc Ag, fcc Sr (ferromagnetic in r²SCAN, unlike the real metal; the moments lower that metal by about 8 meV per Sr atom), distorted δ-Pu (not its usual form, antiferromagnetic in r²SCAN, unlike the real metal) and O₂ molecules."]}, "run_times": {"relaxation_and_ground_state": ["The learned potential PET-OMat, first guess at the structure, which DFT may not use (10 atoms): 10 s on 4 vCPUs (AMD EPYC).", "r²SCAN single point, 8 runs: from 12 s (10 atoms, 72 k-points, light settings) to 57 s (10 atoms, 4×4×4 k-mesh, spin-polarised) on 4 vCPUs (Intel Xeon), summing to 4.1 min.", "r²SCAN single point, 13 runs (spin-polarised): from 12 s (20 atoms, 48 k-points, light settings) to 2.5 min (20 atoms, 144 k-points) on 16 vCPUs, summing to 9.6 min.", "r²SCAN relaxation (10 atoms, 5×5×5 k-mesh, spin-polarised, 8 steps): 54 s on 16 vCPUs (Intel Xeon).", "r²SCAN single point with band energies, 3 runs (20 atoms, spin-polarised): from 30 s (24 k-points, bands at 13 k-points) to 2.1 min (144 k-points, bands at 39 k-points) on 16 vCPUs (Intel Xeon), summing to 4.5 min.", "r²SCAN+SOC single point with band energies, 2 runs (20 atoms, 24 k-points): 2.2 min (bands at 13 k-points) and 22 min (with a search for the band edges over many further k-points) on 16 vCPUs (Intel Xeon).", "Together these used 11 vCPU-hours."]}}